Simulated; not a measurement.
{"formula": "Li3AuGa2", "space_group": "I4_1/amd", "property": "relaxed structure and formation energy", "method": {"name": "r²SCAN", "program": "dft", "known_error": "On alloys and other crystals with few anions or none in our tests, it missed measured formation enthalpies by 0.05 eV per atom and volumes by 1.5% on average. Its competing phases and elements may have used any of our builds. Put on one zero, their energies agreed within 0.13 meV per atom in nine of ten, but about one magnetic run in fifty ended in another state."}, "notes": ["A learned potential took the relaxation's first steps, and DFT finished it. No distortion of lower symmetry was looked for, except any that an order of spins or orbitals brings, so the crystal may be unstable against one.", "The values with spin–orbit coupling rest on a further run, with no atom moved. All the others leave it out.", "The hull is built from a list of measured and predicted phases of these elements, in the same method. Most of those were relaxed by a learned potential and then loosely by DFT, which in a few left the potential's cell as it was.", "In our tests the cohesive energies of 22 transition metals missed by 0.4 eV per atom on average, and a compound carries its elements' errors in proportion.", "The states at the Fermi level are averaged over about 0.1 eV.", "A label such as Li1 counts that element's sites, in the structure's order.", "The formation energy is relative to bcc Li, fcc Au and α-Ga.", "Our list of phases has no other structure of this formula, so none was compared."], "values": {"formation_energy_eV_per_atom": -0.494, "energy_above_hull_meV_per_atom": 0, "cohesive_energy_eV_per_atom": 2.8, "band_gap_eV": 0.0, "states_at_fermi_level_per_eV_per_atom": 0.25, "unenhanced_sommerfeld_coefficient_mJ_per_K2_per_mol_of_atoms": 0.58, "density_g_per_cm3": 6.74, "volume_Å3_per_atom": 14.66, "magnetic_order": "none", "formation_energy_with_spin_orbit_eV_per_atom": -0.504, "band_gap_with_spin_orbit_eV": 0.0, "states_at_fermi_level_with_spin_orbit_per_eV_per_atom": 0.24, "dimensions_of_bonding": 3, "is_polar": false, "nearest_neighbours_Å": {"Au–Ga": 2.67, "Li–Au": 2.67, "Li–Ga": 2.67}, "neighbours": {"Li1": "6 Ga (4 at 2.67 and 2 at 3.11 Å), 4 Li at 2.67 Å and 4 Au at 3.07 Å", "Li2": "3 Au (2 at 2.67 and 1 at 3.11 Å), 4 Li at 2.67 Å and 7 Ga (2 at 2.68, 4 at 3.07 and 1 at 3.10 Å)", "Au": "4 Ga at 2.67 Å and 10 Li (4 at 2.67, 4 at 3.07 and 2 at 3.11 Å)", "Ga": "2 Au at 2.67 Å, 10 Li (4 at 2.67 to 2.68 and 6 at 3.07 to 3.11 Å) and 2 Ga at 2.68 Å"}, "lowest_mixture_of_other_formulas": [{"formula": "Li4AuGa3", "space_group": "P-4m2", "share_of_atoms": 0.667, "formation_energy_eV_per_atom": -0.473, "structure_is_from": "OQMD"}, {"formula": "Li2AuGa", "space_group": "F-43m", "share_of_atoms": 0.333, "formation_energy_eV_per_atom": -0.528, "structure_is_from": "the Materials Project"}], "energy_above_that_mixture_meV_per_atom": -3}, "structure": {"origin_choice": 2, "cell": {"a": 4.346, "c": 18.632}, "sites": [["Li", "4a", 0, 0.75, 0.125], ["Li", "8e", 0, 0.25, 0.2081], ["Au", "4b", 0, 0.25, 0.375], ["Ga", "8e", 0, 0.25, 0.042]], "relaxed_in": "r²SCAN", "before_relaxation": {"source": "a guess, made by putting other elements into another crystal's structure, and relaxing or resizing it with learned potentials", "space_group": "I4_1/amd", "origin_choice": 2, "cell": {"a": 4.348, "c": 18.651}, "sites": [["Li", "4a", 0, 0.75, 0.125], ["Li", "8e", 0, 0.25, 0.2078], ["Au", "4b", 0, 0.25, 0.375], ["Ga", "8e", 0, 0.25, 0.0424]]}}, "notes_on_the_results": {"notes": ["The relaxed crystal is itself among the listed phases, one built by analogy with a form of Li₃RhGa₂.", "No moments survive from a start with parallel spins."]}, "run_times": {"relaxation_and_ground_state": ["The learned potential PET-MAD, first guess at the structure, which DFT may not use (12 atoms): 10 s on 4 vCPUs (AMD EPYC).", "r²SCAN single point, 4 runs (12 atoms): from 8 s (243 k-points, light settings) to 24 s (512 k-points) on 4 vCPUs (Intel Xeon), summing to 63 s.", "r²SCAN relaxation, 2 runs (12 atoms): 5 s (243 k-points, 4 steps) and 14 s (512 k-points, 5 steps) on 16 vCPUs (Intel Xeon).", "r²SCAN single point with band energies (12 atoms, 243 k-points, bands at 127 k-points): 13 s on 16 vCPUs (Intel Xeon).", "r²SCAN single point with density of states (12 atoms, 147 k-points, 1,176-point k-mesh for the density of states): 6 s on 16 vCPUs (Intel Xeon).", "r²SCAN+SOC single point with density of states (12 atoms, 147 k-points, 1,176-point k-mesh for the density of states): 35 s on 16 vCPUs (Intel Xeon).", "Together these used 24 vCPU-minutes."]}}